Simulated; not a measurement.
{"formula": "TiMoIr6", "space_group": "P4/mmm", "property": "electric field gradients and quadrupole couplings", "method": {"name": "r²SCAN", "program": "dft", "known_error": "These runs use's own PAW data, which differ from the ground state's."}, "notes": ["The gradients are for atoms at rest. Vzz is the tensor's principal value of largest size. A coupling is the size of eQVzz/h, for the isotope's tabulated quadrupole moment Q (Stone, IAEA, INDC(NDS)-0833, 2021). A site's number counts its element's sites in the structure's order.", "Spin–orbit coupling is left out, which can move the gradients at and beside Ir. In our tests it moved some heavy elements' by next to nothing, and Bi's in Bi₂Se₃ by over half."], "caution": "Some of these results are doubtful; see the notes after them.", "values": {"sites": {"Ti": {"Vzz_1e21_V_per_m2": -0.21, "asymmetry": 0.0, "isotope": "49Ti", "quadrupole_coupling_size_MHz": 1.24, "highest_NQR_line_MHz": 0.267}, "Mo": {"Vzz_1e21_V_per_m2": 0.7, "asymmetry": 0.0, "isotope": "95Mo", "quadrupole_coupling_size_MHz": 0.373, "highest_NQR_line_MHz": 0.112}, "Ir1": {"Vzz_1e21_V_per_m2": 2.81, "asymmetry": 0.93, "Vzz_axis": "at right angles to c (towards a neighbouring Ti)", "isotope": "191Ir", "quadrupole_coupling_size_MHz": 55.5, "highest_NQR_line_MHz": 31.5}, "Ir2": {"Vzz_1e21_V_per_m2": -3.34, "asymmetry": 0.23, "Vzz_axis": "at right angles to c", "isotope": "191Ir", "quadrupole_coupling_size_MHz": 65.9, "highest_NQR_line_MHz": 33.2}}}, "structure": {"cell": {"a": 5.453, "c": 3.859}, "sites": [["Ti", "1a", 0, 0, 0], ["Mo", "1c", 0.5, 0.5, 0], ["Ir", "2f", 0, 0.5, 0], ["Ir", "4k", 0.2522, 0.2522, 0.5]], "relaxed_in": "r²SCAN", "starting_structure": "a calculated one from the Alexandria database"}, "ground_state": {"method": "r²SCAN", "program": "dft", "energy_above_hull_meV_per_atom": 0, "magnetic_order": "none"}, "notes_on_the_results": {"notes": ["At Ir1, a coarser mesh of k-points changes the gradient by 6%.", "By Löwdin's projections in the DFT code, Ir1's d orbitals hold 7.89 electrons, and dxy + dx²−y² − (dxz + dyz)/2 − dz² is −0.08, with z along the axis of Vzz; Ir2's d orbitals hold 7.88 electrons, and dxy + dx²−y² − (dxz + dyz)/2 − dz² is +0.02, with z along the axis of Vzz. These counts move charge from anions to cations, so they compare only between sites with like neighbours, and to about 0.03 electron. A positive imbalance makes Vzz more positive, but uneven p orbitals, which aren't counted, often outweigh it.", "The gradient at Ir1 and Ir2 is less sure than the known error says.", "At Ti and Mo, a coarser mesh of k-points may change the gradient by up to a quarter, or by 0.04 × 10²¹ V/m² where it is small.", "Where the asymmetry is near 1, Vzz's sign and axis say little."]}, "run_times": {"this_property": ["r²SCAN single point with electric field gradients (8 atoms, 3,388 k-points): 2.3 min on 4 vCPUs (Intel Xeon).", "r²SCAN single point with electric field gradients on a coarser k-mesh as a check (8 atoms, 1,620 k-points): 36 s on 4 vCPUs (Intel Xeon).", "r²SCAN single point (8 atoms, 784 k-points): 18 s on 4 vCPUs (AMD EPYC).", "Together these used 13 vCPU-minutes."]}}